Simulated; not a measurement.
{"formula": "Hf6ZnAs2", "space_group": "P-62m", "property": "orbital make-up of the electronic states", "method": {"name": "r²SCAN, with Löwdin's projections of the states", "program": "our DFT code", "known_error": "In our tests on 61 crystals, our DFT code and VASP agreed within 0.05 eV on a centre and 1 point on a share nine times in ten, but another choice of orbitals often changes a share by 10 to 60% of itself, and typically moves a centre by 0.1 eV, or by 0.3 for an early metal's d and 0.7 for a metal's p."}, "notes": ["Our DFT code projects the states on free atoms' orbitals, made orthogonal by Löwdin's method, and our own script averages over energy, so counts and shares are approximate.", "A shell's centre is the mean energy of the middle 80% of its filled states, over all its element's atoms, and its marks are the means around their 10% and 90% points. Its count includes its share of the bonds, so a formally empty shell has one too.", "In our tests against measurement (in arXiv:1505.05245 and arXiv:2007.11150), r²SCAN put the d states of Zn and Cd 1.6 to 3.2 eV too high.", "Energies are from the Fermi level, and states are counted down to −17 eV. A shell may have gaps between its marks, so its centre is a mean and needn't be a level. Weight in a distant band can pull a mark far out, and the centre too.", "Densities of states are of both spins, and are converged to about 5%, except beside narrow peaks and in dips. Those at the Fermi level are averaged over about 0.1 eV, so beside a steep edge they take in its tail.", "The rest of the states lies in shells that aren't named, such as most elements' outer s, or in no orbital, as between the atoms. Most metals' empty p shells aren't projected on, so their neighbours' counts and shares take in part of that weight.", "These states are calculated without spin–orbit coupling, which would split Hf 5d."], "structure": {"cell": {"a": 7.326, "c": 3.718}, "sites": [["Hf", "3f", 0.4103, 0, 0], ["Hf", "3g", 0.749, 0, 0.5], ["Zn", "1a", 0, 0, 0], ["As", "2d", "1/3", "2/3", 0.5]], "relaxed_in": "r²SCAN", "starting_structure": "a calculated one from the Alexandria database"}, "values": {"filled_shells": {"Hf 5d": {"electrons_per_atom": 3.2, "centre_eV": -1.87, "lower_mark_eV": -5.8, "upper_mark_eV": -0.4}, "Zn 3d": {"electrons_per_atom": 9.9, "centre_eV": -7.45, "lower_mark_eV": -7.5, "upper_mark_eV": -7.4}, "As 4s": {"electrons_per_atom": 1.5, "centre_eV": -12.0, "lower_mark_eV": -12.6, "upper_mark_eV": -9.5}, "As 4p": {"electrons_per_atom": 3.7, "centre_eV": -4.14, "lower_mark_eV": -5.7, "upper_mark_eV": -1.9}}, "states_at_the_fermi_level_per_eV_per_atom": 0.36, "mean_states_per_eV_per_atom_in_ranges_from_the_fermi_level": {"−1.5 to 0 eV": 0.94, "−0.3 to 0 eV": 0.53, "0 to 0.3 eV": 0.36, "0 to 1.5 eV": 0.5}, "shares_at_the_fermi_level_percent": {"Hf 5d": 90, "As 4p": 3, "Zn 3d": 1, "the rest": 6}, "states_at_the_fermi_level_per_eV_per_atom_of_its_element": {"Hf 5d": 0.49, "Zn 3d": 0.024, "As 4s": 0.005, "As 4p": 0.053}}, "ground_state": {"method": "r²SCAN", "program": "our DFT code", "energy_above_hull_meV_per_atom": 19, "magnetic_order": "none"}, "notes_on_the_results": {"notes": ["Within 1.5 eV of the Fermi level the density of states, per eV and atom and averaged over about 0.1 eV, is highest (1.53) at −0.70 eV. It stays above half of that from −1.33 to −0.28 eV. Within 1.5 eV of the Fermi level it is lowest (0.22) at the lower end of that range."]}, "run_times": {"this_property": ["Our DFT code, r²SCAN single point with density of states (9 atoms, 360 k-points, 2,178-point k-mesh for the density of states): 32 s on 16 vCPUs (AMD EPYC)."]}}